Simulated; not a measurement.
{"formula": "KLiBr2", "space_group": "Cmcm", "property": "spin–orbit splittings at the band edges", "method": {"name": "r²SCAN with spin–orbit coupling", "program": "our DFT code", "known_error": "In our tests on 11 semiconductors with no atom heavier than tellurium, r²SCAN's split-off energies were typically 5% under the measured ones (in Carrier and Wei, arXiv:cond-mat/0403409), while its gaps are usually too narrow, and its spin splittings have had only one test against measurement (Sakano et al., arXiv:1205.3005)."}, "notes": ["The bands, and so the gap, were made self-consistent with spin–orbit coupling, with no atom moved.", "The crystal has an inversion, which with time reversal keeps every level twofold, so no band's spins are split.", "The remaining notes are on the crystal's structure and ground state.", "The gap of a halide in r²SCAN+rVV10 is typically 25 to 35% too narrow, by our tests."], "values": {"r²SCAN_gap_without_the_coupling_eV": 5.17, "r²SCAN_gap_with_the_coupling_eV": 5.08, "valence_top_at": "Γ", "conduction_bottom_at": "Γ", "valence_spin_splitting_meV": 0, "valence_spin_splitting_coefficient_α_eV_Å": 0, "conduction_spin_splitting_meV": 0, "conduction_spin_splitting_coefficient_α_eV_Å": 0}, "structure": {"cell": {"a": 4.252, "b": 14.448, "c": 7.454}, "sites": [["K", "4c", 0, 0.3798, 0.25], ["Li", "4c", 0, 0.1151, 0.25], ["Br", "4a", 0, 0, 0], ["Br", "4c", 0, 0.7074, 0.25]], "relaxed_in": "r²SCAN+rVV10", "starting_structure": "a calculated one, made by putting other elements into a structure from the Materials Project or the Crystallography Open Database and relaxing it with the learned potential PET-OMat"}, "ground_state": {"method": "r²SCAN+rVV10", "program": "our DFT code", "energy_above_hull_meV_per_atom": 9, "magnetic_order": "none"}, "notes_on_the_results": {"notes": ["Without the coupling, neither edge is a threefold level that lies clear of the other bands, so no split-off energy is given.", "The remaining notes are on the crystal's structure and ground state.", "An estimate puts this formula's other structure higher. It rests on a stored DFT result in VASP's r²SCAN+rVV10, shifted by a fit to the scale of our DFT code's r²SCAN+rVV10. Only the shift depends on a structure that a learned potential relaxed."]}, "run_times": {"this_property": ["Our DFT code, r²SCAN single point, 2 runs (8 atoms): 8 s (48 k-points) and 12 s (162 k-points) on 4 vCPUs (Intel Xeon).", "Our DFT code, r²SCAN single point with band energies, 2 runs (8 atoms, 48 k-points): 6 s (bands at 4 k-points) and 19 s (bands at 71 k-points) on 4 vCPUs (Intel Xeon).", "Our DFT code, r²SCAN+SOC single point with band energies (8 atoms, 48 k-points, with a search for the band edges over many further k-points): 14 s on 16 vCPUs (Intel Xeon).", "Together these used 6.7 vCPU-minutes."]}}